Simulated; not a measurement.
{"formula": "Na3VF6", "space_group": "P2_1/c", "property": "magnetic ground state among collinear orders", "method": {"name": "r²SCAN+U (U = 1 eV on V)", "program": "dft", "known_error": "On oxides and halides with a U in our tests, it told rightly whether a magnet has a net moment or is an antiferromagnet in 158 of 184, missed measured ordered moments by 0.3 μB on average, and gave an order to 10 of 11 that really have none. Its competing phases and elements may have used one too. Put on one zero, their energies agreed within 0.13 meV per atom in nine of ten, but about one magnetic run in fifty ended in another state."}, "notes": ["The moments are spins alone, and a site's is that within a sphere whose radius is about 0.4 of its atom's shortest bond.", "In our tests on five chlorides and bromides, the gap in r²SCAN with a U was up to 1.5 eV too narrow. We have tested no fluoride, whose gap may be several eV too narrow."], "caution": "Some of these results are doubtful; see the notes after them.", "structure": {"cell": {"a": 5.454, "b": 5.729, "c": 9.534, "beta": 124.1}, "sites": [["Na", "2a", 0, 0, 0], ["Na", "4e", 0.2225, 0.0635, 0.7443], ["V", "2d", 0.5, 0, 0.5], ["F", "4e", 0.1553, 0.18, 0.4443], ["F", "4e", 0.2563, 0.7199, 0.4257], ["F", "4e", 0.3956, 0.0584, 0.2711]], "relaxed_in": "r²SCAN+U (U = 1 eV on V)", "starting_structure": "a calculated one from the Materials Project"}, "values": {"magnetic_order": "ferromagnetic", "kind_of_order_is_decided_in_this_method": false, "net_moment_μB_per_formula_unit": 2.0, "magnetisation_T": 0.19, "site_moments_μB": {"V": 1.54}, "list_of_orders": [{"order": "parallel spins", "energy_meV_per_magnetic_atom": 0}, {"order": "spins opposed in none of the V–V pairs at 5.45 Å, half at 5.56 Å and none at 5.73 Å", "energy_meV_per_magnetic_atom": 0.0}, {"order": "spins opposed in all of the V–V pairs at 5.45 Å, all at 5.56 Å and none at 5.73 Å", "energy_meV_per_magnetic_atom": 0.1}, {"order": "spins opposed in all of the V–V pairs at 5.45 Å, half at 5.56 Å and none at 5.73 Å", "energy_meV_per_magnetic_atom": 0.1}]}, "ground_state": {"method": "r²SCAN+U", "program": "dft", "energy_above_hull_meV_per_atom": 0}, "notes_on_the_results": {"notes": ["By their coarse meshes of k-points, the list's energies can be several meV off.", "The lowest orders that were compared lie within 1 meV per magnetic atom of each other, so in this method the crystal would order only below about 10 K, if at all, unless other pairs of spins couple more strongly.", "The magnetic order is undecided, since the lowest states are too close to rank with confidence. One of them has opposed spins and no net moment, and the values are for another.", "This is the lowest state found from nine collinear starts. The list's distances and energies, per V, are from rougher runs with fewer k-points, on the structure relaxed from parallel spins. An order that turns over less often, as with two layers up and two down, lies closer to parallel spins, at 0.0 meV per V with the full k-points, but isn't counted as the best other state. The list leaves out further states, from +0.1 up.", "The electrons with a U may settle in several states, and this is the lowest that a search found in this cell."]}}